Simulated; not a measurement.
{"series": "Guests making the same hops into vacancies of amorphous MoN, in which only the guest changes", "guest": "Y", "host": "amorphous MoN", "what": "One Y atom on a site of Mo, hopping into a vacancy of that site's element beside it. A real glass needn't diffuse by vacancies, which can close up, above all when it's warm.", "method": "Plane-wave PAW DFT in our DFT code, in neutral cells at the host's own lattice, with a Gaussian smearing of 0.1 eV and no vibrational terms. r²SCAN relaxed the atoms to about 0.025 eV/Å, and ran climbing-image elastic bands to 0.06, at the one k-point (¼, ¼, ¼) and without the program's default test that a top has only one unstable direction. Its energies are single points with a search for lower electronic states, on a shifted 2×2×2 mesh, with a smooth cutoff centred on 510 eV, and are extrapolated to no smearing. PBEsol and RPBE have the same structures, scaled to the host's volume in that functional, with no relaxation or search of their own, so a very low barrier can come out negative. They start from r²SCAN's state, or for a foreign guest from V to Ni afresh, with a moment on it.", "search": "The learned potential PET-MAD-S 1.6 tried 24 random vacancies, each with up to three of its nearest like atoms. 24 stayed open at both ends of a hop with a barrier, and each took its easiest such hop. r²SCAN ran 12 of them for the host's own atom, and these are among those that it confirmed. So they aren't a fair sample of all its sites, and probably favour that atom over a guest. A guest starts from that atom's band. The potential also relaxed three bowed paths for it, and r²SCAN ran the lowest that went another way, if that was about as low. Other neighbours' hops, and the vacancy's way back round the guest, weren't tried.", "definitions": "The substitution energy is that of exchanging a host atom for the guest, with both elements as reservoirs. It and the binding count from any lower state to which the host relaxed once its atom was put back (host_settled_by_eV). A vacancy's formation energy is against its own element too. The binding is positive where the guest makes the vacancy cheaper to form. The barrier is the path's top over its start. The activation over the host's own atom is the guest's barrier, less that atom's on the same hop and less the binding. An element's reference is its crystal, relaxed in each functional: hexagonal close-packed Y (μB an atom: 0.7 in r²SCAN, though the real metal is no magnet); body-centred cubic Mo. A rate is (kT/h) exp(−barrier/kT), with that prefactor assumed, for a guest that is already at the start. It ignores the hop back, and so is no rate of diffusion. Neighbours lie within 0.45 Å of the sum of the two covalent radii. Charges and volumes are Bader's, and are null where the program warned of unstable basins at or beside the guest, and for Be, whose charges proved erratic. Moments are Hirshfeld's, and in a host that is otherwise no magnet a small one on the cell alone may be an artefact. atoms_near lists those within 3.6 Å of the guest, by their x, y and z from it in Å. band is at the one k-point, and gives each image's distance of the guest from its start in Å, and its energy in eV. Of the other bands, an unfinished one was usually stopped as too high, so its top is no saddle, and one to no well ends under 0.05 eV below its top. band's_warnings are the program's own codes. estimated_change_at_a_relaxed_volume_eV comes from the pressures and the bulk modulus, and isn't included in any value.", "lab_check": "This sort of host hasn't been checked. In metallic glasses, changes between guests in the main method's mean activation over the host's own atom missed those in measured activation energies of diffusion by 105% of their size.", "known_errors": "Sites differ, and one guest's barriers in one host scatter by a median 60% of their mean. A missed path leaves a barrier too high. Twice as many bowed paths from another seed moved 48 barriers by a mean of 0.000 eV (0.0% of their mean size). Going from the one k-point to the mesh moved 1309 barriers of voids and vacancies by a mean of 0.05 eV (5% of their mean size), and a 3×3×3 mesh then moved 16 voids' barriers by a mean of 0.02 eV (1% of their mean size). VASP's r²SCAN, on the same structures, differed from 23 barriers by a mean of 0.005 eV (0.5% of their mean size). The test of a top's order left 13 voids' barriers unchanged, 12 of them in metallic glasses. Three more, in trial cells of nitrides, gave no comparison, as the repeat found a lower start. No larger cell was tried.", "the_host": {"cells": "3 periodic cells with no surface, chosen from four or five for a low energy and no strong Bragg peak, though so small a cell can be partly ordered or demixed. Learned potentials quenched them from the melt (NEP89, under 1 GPa, at about 400 K/ps; PET-MAD-S 1.6 at about 200 K/ps), with springs to keep hot anions from pairing. The learned PET-MAD-S 1.6 annealed each briefly and kept whichever of 430 or more local disturbances, swaps of unlike atoms among them, lowered it, and r²SCAN relaxed it to about zero stress. Such a glass can still settle further, and a deposited film can be more porous, less pure or crystalline.", "atoms_in_a_cell": {"Mo": 56, "N": 56}, "in_r²SCAN_without_spin": {"density_g_cm3": 7.95, "one_cell's_rough_bulk_modulus_GPa": 240, "states_at_the_Fermi_level_per_eV_and_atom": 0.39, "mean_Bader_charges_e": {"Mo": 1.4, "N": -1.4}}}, "over_the_hops": {"on_Mo_sites": {"substitution_energy_eV": {"count": 4, "mean": {"r²SCAN": -1.17, "RPBE": -0.99}, "r²SCAN's_range": [-1.69, -0.19], "r²SCAN's_standard_error": 0.34, "methods'_agreement_beyond_0.05_eV": {"on_each_member's_sign": {"agree": 3, "disagree": 0, "too_close_to_tell": 1}, "on_each_pair's_order": {"agree": 6, "disagree": 0}}}, "activation_over_the_host's_own_atom_eV": {"count": 2, "mean": {"r²SCAN": -2.48, "PBEsol": -2.39, "RPBE": -2.27}, "r²SCAN's_range": [-2.63, -2.34], "r²SCAN's_standard_error": 0.14, "methods'_agreement_beyond_0.05_eV": {"on_each_member's_sign": {"agree": 2, "disagree": 0}, "on_each_pair's_order": {"agree": 1, "disagree": 0}}}}}, "hops": [{"hop": 1, "cell": 1, "between_sites_of": "Mo", "no_binding": "Beside the vacancy the guest led to an arrangement that is lower for the host's own atom too, and that gain would count as binding.", "doubts": ["Some of these results are doubtful; see the notes after them."], "substitution_energy_eV": {"r²SCAN": -0.19, "PBEsol": -0.14, "RPBE": -0.04}, "barrier_of_the_host's_own_atom_eV": {"r²SCAN": 0.97, "PBEsol": 1.08, "RPBE": 1.12}, "vacancy's_formation_energy_with_no_guest_eV": {"PBEsol": 2.92, "RPBE": 2.32}, "in_r²SCAN": {"with_no_vacancy": {"distance_from_the_site_Å": 0.1, "neighbours": {"Mo": {"count": 12, "shortest_Å": 2.89, "mean_Å": 3.13}, "N": {"count": 4, "shortest_Å": 2.18, "mean_Å": 2.26}}, "charge_e": 1.66, "volume_Å³": 11.9, "moment_μB": 0.0}, "at_the_start": {"neighbours": {"Mo": {"count": 11, "shortest_Å": 2.84, "mean_Å": 3.17}, "N": {"count": 5, "shortest_Å": 2.26, "mean_Å": 2.44}}, "charge_e": 1.72, "volume_Å³": 12.7, "moment_μB": 0.0}, "at_the_top": {"neighbours": {"Mo": {"count": 11, "shortest_Å": 2.84, "mean_Å": 3.14}, "N": {"count": 5, "shortest_Å": 2.25, "mean_Å": 2.4}}, "charge_e": 1.72, "volume_Å³": 12.6, "moment_μB": 0.0}, "moving_most_across_the_top": "Mo, 5.4 Å from the guest", "at_the_end": {"neighbours": {"Mo": {"count": 10, "shortest_Å": 3.04, "mean_Å": 3.21}, "N": {"count": 5, "shortest_Å": 2.25, "mean_Å": 2.35}}, "charge_e": 1.86, "volume_Å³": 12.9, "moment_μB": 0.0}, "jump_Å": 2.3, "neighbours_left_behind": 9, "other_atoms_that_moved_over_1_Å": ["Mo 1.1"], "band": [[0.0, 0.0], [0.0, 0.02], [0.0], [0.1, 0.08], [0.2, -0.32], [0.2, -0.28], [0.2, -0.02], [0.4, -0.21], [1.1, -0.36], [2.0, -1.19], [2.3, -1.36]], "band's_warnings": ["neb_end_point"], "moved_with_spin": false, "rise_in_the_cell's_pressure_from_start_to_top_GPa": -0.1, "estimated_change_at_a_relaxed_volume_eV": {"barrier": 0.0}}, "notes_on_the_results": {"doubts": ["The motion across the top is chiefly that of other atoms, so the barrier of the hopping atom's own step may differ."]}}, {"hop": 2, "cell": 1, "between_sites_of": "Mo", "substitution_energy_eV": {"r²SCAN": -1.54, "PBEsol": -1.2, "RPBE": -1.27}, "activation_over_the_host's_own_atom_eV": {"r²SCAN": -2.34, "PBEsol": -2.29, "RPBE": -2.21}, "barrier_of_the_host's_own_atom_eV": {"r²SCAN": 1.17, "PBEsol": 1.1, "RPBE": 1.17}, "vacancy's_formation_energy_with_no_guest_eV": {"r²SCAN": 1.93, "PBEsol": 2.22, "RPBE": 1.52}, "in_r²SCAN": {"with_no_vacancy": {"distance_from_the_site_Å": 0.3, "neighbours": {"Mo": {"count": 9, "shortest_Å": 2.92, "mean_Å": 3.15}, "N": {"count": 6, "shortest_Å": 2.22, "mean_Å": 2.3}}, "charge_e": 1.9, "volume_Å³": 11.4, "moment_μB": 0.0}, "at_the_start": {"neighbours": {"Mo": {"count": 9, "shortest_Å": 3.09, "mean_Å": 3.33}, "N": {"count": 6, "shortest_Å": 2.23, "mean_Å": 2.35}}, "charge_e": 2.0, "volume_Å³": 12.6, "moment_μB": 0.0}, "at_the_top": {"neighbours": {"Mo": {"count": 8, "shortest_Å": 3.06, "mean_Å": 3.33}, "N": {"count": 5, "shortest_Å": 2.2, "mean_Å": 2.35}}, "charge_e": 2.04, "volume_Å³": 13.3, "moment_μB": 0.0}, "moving_most_across_the_top": "the guest", "at_the_end": {"neighbours": {"Mo": {"count": 9, "shortest_Å": 3.09, "mean_Å": 3.36}, "N": {"count": 7, "shortest_Å": 2.24, "mean_Å": 2.48}}, "charge_e": 2.03, "volume_Å³": 12.8, "moment_μB": 0.0}, "jump_Å": 1.6, "neighbours_left_behind": 7, "other_atoms_that_moved_over_1_Å": [], "band": [[0.0, 0.0], [0.1, 0.02], [0.1, 0.1], [0.3, 0.25], [0.6, 0.5], [0.8, 0.58], [1.1, 0.45], [1.4, 0.18], [1.6, 0.04], [1.6, -0.02], [1.6, -0.04]], "moved_with_spin": false, "rise_in_the_cell's_pressure_from_start_to_top_GPa": -0.33, "estimated_change_at_a_relaxed_volume_eV": {"barrier": 0.0}}}, {"hop": 3, "cell": 2, "between_sites_of": "Mo", "doubts": ["Some of these results are doubtful; see the notes after them."], "substitution_energy_eV": {"r²SCAN": -1.69, "PBEsol": -1.64, "RPBE": -1.53}, "activation_over_the_host's_own_atom_eV": {"r²SCAN": -2.63, "PBEsol": -2.49, "RPBE": -2.34}, "barrier_of_the_host's_own_atom_eV": {"r²SCAN": 1.79, "PBEsol": 1.87, "RPBE": 1.65}, "vacancy's_formation_energy_with_no_guest_eV": {"r²SCAN": 1.06, "PBEsol": 1.34, "RPBE": 0.83}, "host_settled_by_eV": {"r²SCAN": 0.31}, "in_r²SCAN": {"with_no_vacancy": {"distance_from_the_site_Å": 0.2, "neighbours": {"Mo": {"count": 12, "shortest_Å": 2.82, "mean_Å": 3.22}, "N": {"count": 5, "shortest_Å": 2.25, "mean_Å": 2.38}}, "charge_e": 1.74, "volume_Å³": 12.5, "moment_μB": 0.0, "cell's_moment_μB": 0.7}, "at_the_start": {"neighbours": {"Mo": {"count": 11, "shortest_Å": 3.03, "mean_Å": 3.29}, "N": {"count": 5, "shortest_Å": 2.31, "mean_Å": 2.43}}, "charge_e": 1.85, "volume_Å³": 13.8, "moment_μB": 0.0}, "at_the_top": {"neighbours": {"Mo": {"count": 11, "shortest_Å": 2.93, "mean_Å": 3.33}, "N": {"count": 7, "shortest_Å": 2.3, "mean_Å": 2.62}}, "charge_e": 1.86, "volume_Å³": 13.7, "moment_μB": 0.0}, "moving_most_across_the_top": "the guest", "at_the_end": {"neighbours": {"Mo": {"count": 10, "shortest_Å": 2.84, "mean_Å": 3.21}, "N": {"count": 5, "shortest_Å": 2.28, "mean_Å": 2.35}}, "charge_e": 1.81, "volume_Å³": 13.3, "moment_μB": 0.0}, "jump_Å": 1.78, "neighbours_left_behind": 8, "other_atoms_that_moved_over_1_Å": [], "band": [[0.0, 0.0], [0.1, 0.03], [0.3, 0.1], [0.4, 0.17], [0.7, 0.34], [0.8, 0.51], [1.0, 0.63], [1.2, 0.69], [1.5, 0.61], [1.6, 0.52], [1.8, 0.48]], "moved_with_spin": false, "rise_in_the_cell's_pressure_from_start_to_top_GPa": 0.31, "estimated_change_at_a_relaxed_volume_eV": {"barrier": 0.0}}, "notes_on_the_results": {"doubts": ["The host settled by 0.3 eV around this guest, so its cell is no longer quite the one that other guests met."]}}, {"hop": 4, "cell": 3, "between_sites_of": "Mo", "no_binding": "The guest's places with and without the vacancy are 1.3 Å apart, so the difference between two sites might count as binding.", "doubts": ["At the start, the guest lies over 1 Å from its place in the hop of the host's own atom."], "substitution_energy_eV": {"r²SCAN": -1.25, "PBEsol": -1.11, "RPBE": -1.13}, "barrier_of_the_host's_own_atom_eV": {"r²SCAN": 1.16, "PBEsol": 1.19, "RPBE": 1.07}, "vacancy's_formation_energy_with_no_guest_eV": {"PBEsol": 1.6, "RPBE": 0.71}, "in_r²SCAN": {"with_no_vacancy": {"distance_from_the_site_Å": 0.6, "neighbours": {"Mo": {"count": 11, "shortest_Å": 2.88, "mean_Å": 3.21}, "N": {"count": 6, "shortest_Å": 2.25, "mean_Å": 2.44}}, "charge_e": 1.8, "volume_Å³": 12.7, "moment_μB": 0.0}, "at_the_start": {"neighbours": {"Mo": {"count": 11, "shortest_Å": 3.13, "mean_Å": 3.47}, "N": {"count": 6, "shortest_Å": 2.23, "mean_Å": 2.4}}, "charge_e": 2.07, "volume_Å³": 13.3, "moment_μB": 0.0, "atoms_near": "N 0.11 -0.19 2.22; N 0.06 2.24 0.56; N -2.08 -0.72 -0.75; N 0.49 -1.77 -1.52; N 2.14 0.52 -1.24; N -0.80 1.13 -2.24; Mo 2.11 2.31 -0.04; N 2.78 0.67 1.40; Mo -1.18 -1.26 -2.69; Mo 0.93 -3.18 -0.22; Mo 1.00 1.88 -2.62; Mo -2.71 1.06 -1.73; Mo -1.04 3.09 -1.00; Mo 2.05 -0.87 -2.74; Mo 1.52 1.25 2.94"}, "at_the_top": {"neighbours": {"Mo": {"count": 9, "shortest_Å": 3.16, "mean_Å": 3.46}, "N": {"count": 7, "shortest_Å": 2.2, "mean_Å": 2.56}}, "charge_e": 2.06, "volume_Å³": 13.8, "moment_μB": 0.0, "atoms_near": "N 1.44 0.38 1.62; N -1.45 -0.20 -1.66; N -1.82 -1.31 0.96; N 1.44 -1.12 -1.93; N 0.94 2.55 0.02; N -1.55 1.27 1.88; N -0.20 -2.94 -0.35; Mo -3.00 -0.77 -0.63; Mo 0.17 1.25 2.91; Mo 1.91 -2.55 -0.64; Mo -0.10 -0.62 -3.25; N 0.25 1.59 -2.95; Mo 1.72 -1.27 2.66; Mo -1.70 1.64 -2.46; N 1.73 -2.73 1.34"}, "moving_most_across_the_top": "the guest", "at_the_end": {"neighbours": {"Mo": {"count": 10, "shortest_Å": 3.06, "mean_Å": 3.37}, "N": {"count": 6, "shortest_Å": 2.22, "mean_Å": 2.34}}, "charge_e": 2.04, "volume_Å³": 12.7, "moment_μB": 0.0}, "jump_Å": 1.89, "neighbours_left_behind": 8, "other_atoms_that_moved_over_1_Å": ["N 1.4"], "band": [[0.0, 0.0], [0.1, 0.28], [0.2, 0.64], [0.7, 0.83], [1.3], [1.7, 0.79], [1.8, -0.07], [1.7, -0.51], [1.8, -0.6], [1.9, -0.54], [1.9, -0.72]], "other_bands'_tops_eV": ["1.02"], "moved_with_spin": false, "rise_in_the_cell's_pressure_from_start_to_top_GPa": -0.59, "estimated_change_at_a_relaxed_volume_eV": {"barrier": 0.01}}}], "run_times": ["r²SCAN relaxations and elastic bands in our DFT code, for a hop into a vacancy, 8 runs (111 atoms): 40 to 148 s each on one H100.", "searches for lower electronic states, and single points in r²SCAN, PBEsol and RPBE, in our DFT code, 6 runs (111 to 112 atoms): 28 to 104 s each on one H200.", "a search for paths on the learned potential PET-MAD-S 1.6, 4 runs (111 atoms): 521 to 714 s each on 4 vCPUs (AMD EPYC).", "searches for lower electronic states, and single points in r²SCAN, PBEsol and RPBE, in our DFT code, 10 runs (111 to 112 atoms): 35 to 115 s each on one H100.", "r²SCAN relaxations in our DFT code, of a guest on the host's site, 4 runs (112 atoms): 167 to 354 s each on 8 vCPUs (AMD EPYC 9755).", "r²SCAN relaxation of an element's crystal in our DFT code, 2 runs (1 to 2 atoms): 9 to 22 s each on 8 vCPUs (AMD EPYC).", "PBEsol relaxation of an element's crystal in our DFT code, 2 runs (1 to 2 atoms): 7 to 14 s each on 8 vCPUs (AMD EPYC).", "RPBE relaxation of an element's crystal in our DFT code, 2 runs (1 to 2 atoms): 6 to 13 s each on 8 vCPUs (AMD EPYC)."]}